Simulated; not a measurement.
{"material": "amorphous SiO₂/largely crystalline HfO₂ with an oxide layer of 75% Gd and 25% Li", "family": "dipole layers between amorphous silica and largely crystalline hafnia", "design": {"dopant": "Gd", "codopant": "Li", "share": 25}, "added_cations_1e14_per_cm2": {"Gd": 5.44, "Li": 1.81}, "method": "Learned potentials made this structure. NEP89 quenched the two films, and PET-MAD relaxed them, and then, with every mass set to 25 u, melted the middle of the stack at 5000 K, held it at 3200 K for 4.5 ps, cooled it to 1400 K in 9 ps and then to 100 K, and relaxed it. r²SCAN in VASP at 420 eV (PAW, Γ point, dipole correction) then relaxed it for up to 12 steps, towards 0.12 eV/Å. Atoms tagged 0 stayed where the potentials put them, and those tagged 2 moved as one body. A threshold shift is the vacuum step of a blank, which is the same stack with a layer of HfO₂, less this stack's. The learned potential is poor for open 4f shells, so it melted Y in place of Gd, and only the DFT relaxation tells the two apart. There Gd is trivalent, with its 4f electrons held in the core, so their levels are left out of the gap. Our DFT code has no PAW file of Eu, Gd or Yb with 4f in the core, so VASP calculated these cells. The undoped ones are our DFT code's.", "check_against_measurements": "This method missed its check: for six elements, differences between mean shifts were 0.32 V off, where 0.25 was allowed and predicting no change gives 0.44. That supports a large change's direction, and not its size. The other quantities are unchecked. Measured with Gd alone, in other stacks: about −0.35 V from a cap of unknown dose, though +0.11 V without the gate's silicon overlayer (Caraveo-Frescas et al., Applied Physics Letters, 2012). No measured shift was compared for Li.", "limits": "There is no silicon channel, gate metal or fixed charge, and the layer was put at the interface by hand. The potentials have no explicit long-range electrostatics. PET-MAD's energies favour large dipoles more than r²SCAN's do, so it probably exaggerates differences between layers. The slab's free faces can set its gap. The melt's height is fixed by an assumed volume for each oxide, which the added thickness mostly repeats.", "note": "This is one small glass. Its step scatters from glass to glass by 0.6 to 1.2 V, depending on the layer, so only the mean of many is a prediction. A state's shares are of its weight inside VASP's PAW spheres, and another division would give other shares.", "zero_of_the_shifts": "The blank only adds HfO₂ to HfO₂, which should shift nothing, yet its vacuum step lies 0.26 ± 0.05 V from that of the stack with no layer, for an unknown cause. So the zero of these shifts is unsure by about that much, and those from the blank were mostly more negative than the measured ones.", "threshold_shift_of_all_cells_V": {"mean": -0.629, "standard_error": 0.085, "cells": 126, "mean_from_the_stack_with_no_layer": -0.366}, "r2SCAN": {"vacuum_step_hafnia_less_silica_eV": 0.933, "slab_gap_eV": 3.004, "highest_filled_state_shares": {"Si": 0.0, "O": 0.92, "Hf": 0.06, "Gd": 0.02, "Li": 0.0}, "lowest_empty_state_shares": {"Si": 0.3, "O": 0.41, "Hf": 0.0, "Gd": 0.3, "Li": 0.0}, "threshold_shift_V": -2.908, "largest_force_left_eV_per_angstrom": 0.09, "dopants": {"Gd": {"effective_coordination_number": 5.78, "oxygen_bond_angstrom": 2.31, "share_of_its_oxygens_on_Si": 0.5, "share_of_its_oxygens_on_Hf": 0.68}, "Li": {"effective_coordination_number": 2.83, "oxygen_bond_angstrom": 1.94, "share_of_its_oxygens_on_Si": 0.43, "share_of_its_oxygens_on_Hf": 0.71}}, "Si_O_Si_bridges": 41, "oxygens_on_one_Si": 15, "O_O_bonds": 0}, "structure_from_the_learned_potentials": {"cell_angstrom": [10.5, 10.5, 29.0], "elements": "Si Si O O O Si O Si Si O O Si O O Si O O O O O O Si O O Si Si Si Si O O O Si O O O O Si O Si O O O O O Si O O O Si O O Si O Si O O Si O O O Si O Si O O O O O Si O Si O O O O Hf O Hf O Hf O O Hf O Hf Hf O O Hf O O O Hf O Hf O Hf O O O Hf O Hf O Hf Hf O Hf O O O O O O O O O O O O Hf O O O O Hf Hf O O Hf O O O Hf Hf Hf O Hf O O Hf O O O Gd O O Gd O O Li Gd Gd Li O O O Gd Gd O O O", "tags": "011011000100011110110110101111011001110111111100100100111010000011000100212111112222122221121212211111221112212111212121221212121222212221112211111111111111111111", "positions_angstrom": [[5.265, 9.789, 6.287], [7.556, 5.788, 9.33], [2.224, 8.137, 12.076], [4.364, 3.748, 6.692], [8.613, 5.283, 10.451], [0.84, 4.68, 13.243], [2.082, 4.79, 7.342], [4.171, 7.804, 8.3], [0.012, 1.104, 7.014], [10.384, 1.1, 13.449], [4.382, 6.175, 8.02], [0.307, 8.926, 6.022], [2.952, 1.602, 7.497], [8.122, 0.943, 12.5], [8.232, 8.908, 11.001], [3.593, 9.301, 14.323], [6.335, 5.607, 12.693], [5.263, 8.869, 7.664], [9.429, 2.889, 10.956], [9.438, 9.592, 11.816], [6.665, 4.502, 8.812], [3.658, 8.468, 11.552], [1.772, 2.936, 9.238], [0.81, 10.486, 6.126], [9.289, 10.381, 13.297], [8.231, 9.89, 6.259], [4.386, 8.284, 17.249], [6.305, 6.946, 11.763], [3.822, 3.17, 15.707], [2.817, 8.037, 16.877], [0.596, 0.721, 8.512], [5.84, 4.105, 12.387], [10.011, 4.122, 14.013], [3.448, 6.298, 5.651], [4.139, 8.991, 5.361], [7.016, 9.707, 10.358], [4.119, 0.095, 13.609], [7.03, 2.117, 10.361], [2.056, 1.378, 8.83], [2.165, 3.723, 13.409], [9.169, 8.162, 9.865], [4.723, 9.868, 17.464], [6.437, 6.644, 10.149], [4.787, 3.565, 13.416], [9.962, 4.36, 10.457], [5.547, 0.582, 14.059], [1.498, 8.148, 5.231], [10.365, 4.466, 8.819], [8.103, 2.244, 11.644], [6.758, 9.815, 5.6], [2.825, 8.132, 7.442], [6.124, 3.293, 9.681], [8.307, 6.558, 8.112], [2.994, 7.885, 5.834], [4.019, 8.39, 9.851], [3.037, 0.604, 9.799], [3.444, 3.007, 14.151], [8.932, 0.849, 6.651], [7.591, 7.846, 12.091], [9.318, 9.075, 5.333], [3.603, 5.219, 6.912], [0.397, 2.699, 6.903], [4.455, 2.186, 7.298], [5.073, 0.924, 6.461], [5.252, 3.903, 10.892], [0.506, 4.879, 11.613], [5.297, 2.321, 8.697], [10.45, 8.149, 7.441], [1.056, 3.74, 8.012], [4.852, 7.522, 12.093], [9.045, 8.014, 8.27], [8.076, 9.159, 7.692], [2.131, 5.694, 23.709], [4.647, 7.446, 18.623], [9.127, 5.694, 23.706], [9.776, 9.439, 16.015], [8.287, 10.075, 14.606], [7.372, 5.234, 19.621], [7.93, 8.852, 16.937], [7.45, 9.298, 19.043], [9.12, 2.884, 23.765], [2.126, 0.443, 23.715], [0.378, 1.735, 23.343], [0.382, 0.482, 21.76], [8.477, 2.273, 17.579], [9.134, 9.573, 22.246], [9.132, 0.445, 23.717], [0.377, 3.208, 21.957], [3.879, 6.984, 23.341], [7.286, 3.347, 12.6], [10.14, 7.256, 19.042], [5.629, 8.134, 23.768], [0.036, 5.307, 15.957], [5.624, 0.443, 23.702], [3.819, 5.871, 19.58], [7.387, 0.476, 21.759], [2.13, 4.321, 22.238], [5.539, 4.813, 20.201], [2.206, 4.426, 20.06], [1.266, 10.28, 15.726], [5.388, 3.488, 17.115], [9.192, 4.623, 20.134], [9.124, 4.319, 22.24], [7.365, 5.73, 21.759], [0.472, 5.615, 19.658], [0.326, 0.518, 19.59], [7.35, 0.581, 18.149], [5.622, 4.323, 22.242], [2.131, 2.886, 23.766], [1.168, 3.311, 15.983], [2.129, 8.136, 23.767], [0.911, 5.154, 17.743], [1.962, 9.615, 19.887], [1.865, 1.564, 18.964], [7.384, 8.454, 21.956], [0.3, 7.632, 16.385], [5.624, 5.692, 23.72], [9.008, 9.75, 20.152], [3.867, 0.474, 21.754], [9.128, 3.94, 16.615], [5.63, 9.565, 22.238], [5.622, 2.884, 23.766], [4.018, 4.826, 17.906], [3.88, 8.45, 21.948], [7.079, 3.63, 18.442], [3.874, 1.734, 23.335], [0.733, 1.549, 15.138], [3.876, 3.198, 21.941], [4.433, 2.174, 18.234], [7.378, 6.983, 23.343], [0.382, 8.454, 21.946], [0.384, 5.731, 21.754], [7.372, 3.204, 21.947], [1.216, 8.213, 18.295], [0.382, 6.987, 23.337], [2.131, 9.572, 22.24], [3.883, 5.727, 21.757], [7.151, 6.878, 16.562], [5.793, 9.682, 20.09], [6.859, 2.345, 16.076], [7.375, 1.737, 23.337], [9.134, 8.134, 23.769], [0.002, 9.818, 17.998], [9.599, 1.165, 16.248], [3.901, 0.389, 19.326], [10.359, 9.049, 13.994], [6.318, 5.095, 16.102], [5.162, 0.151, 10.036], [1.149, 5.986, 14.2], [2.11, 6.942, 19.621], [0.426, 8.483, 12.1], [2.355, 3.341, 17.853], [7.861, 4.1, 14.862], [7.807, 1.58, 20.294], [8.668, 6.192, 15.45], [9.449, 1.958, 19.28], [5.49, 7.881, 16.09], [1.839, 8.216, 14.693], [6.468, 0.035, 15.92], [4.195, 10.037, 11.945], [7.343, 6.918, 18.582], [3.092, 1.422, 13.797]]}, "structure_after_r2SCAN": {"cell_angstrom": [10.5, 10.5, 29.0], "elements": "Si Si O O O Si O Si Si O O Si O O Si O O O O O O Si O O Si Si Si Si O O O Si O O O O Si O Si O O O O O Si O O O Si O O Si O Si O O Si O O O Si O Si O O O O O Si O Si O O O O Hf O Hf O Hf O O Hf O Hf Hf O O Hf O O O Hf O Hf O Hf O O O Hf O Hf O Hf Hf O Hf O O O O O O O O O O O O Hf O O O O Hf Hf O O Hf O O O Hf Hf Hf O Hf O O Hf O O O Gd O O Gd O O Li Gd Gd Li O O O Gd Gd O O O", "tags": "011011000100011110110110101111011001110111111100100100111010000011000100212111112222122221121212211111221112212111212121221212121222212221112211111111111111111111", "positions_angstrom": [[5.265, 9.789, 6.287], [7.575, 5.776, 9.334], [2.299, 8.134, 12.056], [4.364, 3.748, 6.692], [8.636, 5.267, 10.45], [1.005, 4.62, 13.142], [2.082, 4.79, 7.342], [4.171, 7.804, 8.3], [0.012, 1.104, 7.014], [10.572, 1.028, 13.34], [4.382, 6.175, 8.02], [0.307, 8.926, 6.022], [2.952, 1.602, 7.497], [8.265, 0.946, 12.464], [8.289, 8.888, 11.002], [3.819, 9.286, 14.277], [6.372, 5.591, 12.653], [5.263, 8.869, 7.664], [9.503, 2.869, 10.885], [9.521, 9.575, 11.754], [6.665, 4.502, 8.812], [3.727, 8.49, 11.539], [1.782, 2.937, 9.227], [0.81, 10.486, 6.126], [9.442, 10.342, 13.244], [8.231, 9.89, 6.259], [4.616, 8.169, 17.09], [6.36, 6.946, 11.759], [4.047, 3.115, 15.688], [3.044, 7.91, 16.739], [0.596, 0.721, 8.512], [5.909, 4.077, 12.364], [10.183, 4.041, 13.882], [3.448, 6.298, 5.651], [4.139, 8.991, 5.361], [7.068, 9.674, 10.35], [4.256, 0.113, 13.573], [7.101, 2.09, 10.292], [2.056, 1.378, 8.83], [2.373, 3.719, 13.249], [9.202, 8.136, 9.852], [4.914, 9.759, 17.305], [6.472, 6.654, 10.14], [4.919, 3.491, 13.411], [10.002, 4.359, 10.446], [5.688, 0.657, 13.929], [1.498, 8.148, 5.231], [10.365, 4.466, 8.819], [8.188, 2.218, 11.58], [6.758, 9.815, 5.6], [2.825, 8.132, 7.442], [6.16, 3.271, 9.672], [8.307, 6.558, 8.112], [2.994, 7.885, 5.834], [4.041, 8.379, 9.836], [3.043, 0.582, 9.773], [3.552, 2.995, 14.161], [8.932, 0.849, 6.651], [7.66, 7.825, 12.094], [9.318, 9.075, 5.333], [3.603, 5.219, 6.912], [0.397, 2.699, 6.903], [4.455, 2.186, 7.298], [5.073, 0.924, 6.461], [5.282, 3.852, 10.884], [0.61, 4.869, 11.526], [5.297, 2.321, 8.697], [10.45, 8.149, 7.441], [1.056, 3.74, 8.012], [4.924, 7.556, 12.078], [9.045, 8.014, 8.27], [8.076, 9.159, 7.692], [2.429, 5.584, 23.556], [4.929, 7.33, 18.45], [9.425, 5.584, 23.553], [9.973, 9.358, 15.936], [8.447, 10.03, 14.536], [7.667, 5.132, 19.51], [8.162, 8.751, 16.845], [7.751, 9.181, 18.932], [9.418, 2.775, 23.612], [2.424, 0.334, 23.562], [0.676, 1.626, 23.19], [0.68, 0.372, 21.607], [8.729, 2.161, 17.471], [9.431, 9.463, 22.093], [9.43, 0.335, 23.564], [0.675, 3.098, 21.804], [4.177, 6.874, 23.189], [7.378, 3.35, 12.483], [10.406, 7.154, 18.932], [5.926, 8.024, 23.616], [0.223, 5.236, 15.847], [5.922, 0.333, 23.549], [4.104, 5.779, 19.468], [7.684, 0.367, 21.606], [2.428, 4.211, 22.085], [5.831, 4.713, 20.054], [2.491, 4.343, 19.92], [1.469, 10.169, 15.587], [5.662, 3.416, 17.088], [9.488, 4.524, 19.988], [9.422, 4.209, 22.087], [7.663, 5.62, 21.607], [0.754, 5.517, 19.531], [0.592, 0.398, 19.46], [7.621, 0.48, 18.06], [5.92, 4.214, 22.089], [2.429, 2.776, 23.613], [1.453, 3.22, 15.747], [2.427, 8.026, 23.615], [1.106, 5.032, 17.602], [2.199, 9.48, 19.743], [2.123, 1.43, 18.81], [7.681, 8.344, 21.804], [0.493, 7.546, 16.273], [5.922, 5.582, 23.567], [9.309, 9.652, 20.014], [4.165, 0.365, 21.601], [9.392, 3.819, 16.486], [5.927, 9.455, 22.086], [5.919, 2.774, 23.613], [4.286, 4.735, 17.814], [4.178, 8.34, 21.796], [7.372, 3.513, 18.347], [4.172, 1.624, 23.183], [0.955, 1.442, 15.009], [4.174, 3.088, 21.788], [4.726, 2.07, 18.142], [7.676, 6.873, 23.191], [0.68, 8.344, 21.794], [0.681, 5.621, 21.602], [7.669, 3.094, 21.794], [1.46, 8.11, 18.17], [0.68, 6.878, 23.185], [2.428, 9.462, 22.087], [4.181, 5.617, 21.605], [7.364, 6.807, 16.463], [6.096, 9.536, 19.949], [7.09, 2.265, 15.997], [7.672, 1.628, 23.185], [9.432, 8.024, 23.616], [0.261, 9.726, 17.855], [9.834, 1.068, 16.129], [4.159, 0.264, 19.207], [10.494, 8.982, 13.897], [6.54, 5.024, 16.055], [5.226, 0.169, 10.003], [1.318, 5.912, 14.102], [2.392, 6.823, 19.423], [0.49, 8.44, 12.08], [2.608, 3.242, 17.717], [8.039, 3.996, 14.77], [8.043, 1.459, 20.116], [8.867, 6.107, 15.358], [9.74, 1.847, 19.128], [5.724, 7.8, 15.919], [2.035, 8.14, 14.596], [6.617, -0.022, 15.827], [4.251, 10.062, 11.9], [7.616, 6.793, 18.462], [3.172, 1.396, 13.818]]}, "run_times": ["melt and quench of 2 cells with the learned potential PET-MAD, 64 runs (162 atoms): 2,185 to 7,418 s each on 4 vCPUs (AMD EPYC, Intel Xeon).", "r²SCAN relaxation in VASP, 126 runs (162 atoms): 1,263 to 5,955 s each on 16 vCPUs (AMD EPYC, Intel Xeon).", "HSE06 single point in VASP, 4 runs (162 atoms): 1,555 to 2,656 s each on 16 vCPUs (AMD EPYC)."]}